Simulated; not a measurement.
{"formula": "Mn2FePt5", "space_group": "Cmmm", "property": "orbital make-up of the electronic states", "method": {"name": "r²SCAN, with Löwdin's projections of the states", "program": "our DFT code", "known_error": "In our tests on 61 crystals, our DFT code and VASP agreed within 0.05 eV on a centre and 1 point on a share nine times in ten, but another choice of orbitals often changes a share by 10 to 60% of itself, and typically moves a centre by 0.1 eV, or by 0.3 for an early metal's d and 0.7 for a metal's p."}, "notes": ["Our DFT code projects the states on free atoms' orbitals, made orthogonal by Löwdin's method, and our own script averages over energy, so counts and shares are approximate.", "A shell's centre is the mean energy of the middle 80% of its filled states, over all its element's atoms, and its marks are the means around their 10% and 90% points. Its count includes its share of the bonds, so a formally empty shell has one too.", "Energies are from the Fermi level, and states are counted down to −12 eV. A shell may have gaps between its marks, so its centre is a mean and needn't be a level. Weight in a distant band can pull a mark far out, and the centre too.", "Densities of states are of both spins, and are converged to about 5%, except beside narrow peaks and in dips. Those at the Fermi level are averaged over about 0.1 eV, so beside a steep edge they take in its tail.", "The rest of the states lies in shells that aren't named, such as most elements' outer s, or in no orbital, as between the atoms. Most metals' empty p shells aren't projected on, so their neighbours' counts and shares take in part of that weight.", "These states are calculated without spin–orbit coupling, which would split Pt 5d.", "The remaining notes are on the crystal's structure and ground state.", "r²SCAN puts the magnetic metals Cr, Fe and Co too low in energy beside many of their compounds, so one that has been made can seem unstable, most of all where that element is among its competing phases.", "r²SCAN can give a metal moments that are too large, or that the real one lacks, and can choose the wrong order."], "values": {"filled_shells": {"Mn 3d": {"electrons_per_atom": 5.5, "centre_eV": -3.14, "lower_mark_eV": -5.4, "upper_mark_eV": -1.1}, "Fe 3d": {"electrons_per_atom": 6.4, "centre_eV": -4.07, "lower_mark_eV": -5.9, "upper_mark_eV": -1.2}, "Pt 5d": {"electrons_per_atom": 9.1, "centre_eV": -3.52, "lower_mark_eV": -5.9, "upper_mark_eV": -1.1}}, "states_at_the_fermi_level_per_eV_per_atom": 0.42, "mean_states_per_eV_per_atom_in_ranges_from_the_fermi_level": {"−1.5 to 0 eV": 0.9, "−0.3 to 0 eV": 0.49, "0 to 0.3 eV": 0.4, "0 to 1.5 eV": 0.59}, "shares_at_the_fermi_level_percent": {"Pt 5d": 50, "Fe 3d": 24, "Mn 3d": 8, "the rest": 17}, "states_at_the_fermi_level_per_eV_per_atom_of_its_element": {"Mn 3d": 0.14, "Fe 3d": 0.82, "Pt 5d": 0.34}}, "structure": {"cell": {"a": 7.552, "b": 7.927, "c": 3.928}, "sites": [["Mn", "4i", 0, 0.2364, 0], ["Fe", "2c", 0.5, 0, 0.5], ["Pt", "2d", 0, 0, 0.5], ["Pt", "4f", 0.25, 0.25, 0.5], ["Pt", "4g", 0.272, 0, 0]], "relaxed_in": "r²SCAN", "starting_structure": "a calculated one from the Open Quantum Materials Database"}, "ground_state": {"method": "r²SCAN", "program": "our DFT code", "energy_above_hull_meV_per_atom": 12, "magnetic_order": "ferrimagnetic"}, "notes_on_the_results": {"notes": ["Within 1.5 eV of the Fermi level the density of states, per eV and atom and averaged over about 0.1 eV, is highest (1.32) at −1.05 eV. Within 1.5 eV of the Fermi level it is lowest (0.38) at +0.10 eV."]}, "run_times": {"this_property": ["Our DFT code, r²SCAN single point with density of states (8 atoms, 441 k-points, 2,448-point k-mesh for the density of states, spin-polarised): 59 s on 16 vCPUs (AMD EPYC)."]}}